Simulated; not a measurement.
{"formula": "HfCoP", "space_group": "Pnma", "property": "surface energy and work function", "of": {"face": "(2 1 0)", "termination": "P, with Hf at 0.20 Å beneath it as cut"}, "method": {"name": "r²SCAN on a slab", "program": "dft", "known_error": "In our r²SCAN tests, work functions were 0.2 eV too low on average and up to 0.7 (37 faces of 16 crystals), and five elements' mean surface energies within 21% of measurement; compounds' are untested."}, "notes": ["The slab has no spin, so any moment that Co would take up at the face is left out.", "The surface stress is rough: in our test on one face of a metal, it went from 0.8 to 1.9 N/m with the mesh and the thickness.", "The slab is bare and stoichiometric. A learned potential (PET-OMat) chose its cut and starting positions, from which r²SCAN relaxed it. A reconstruction may have been missed, and no other thickness was tried.", "The values leave out spin–orbit coupling."], "structure": {"cell": {"a": 6.241, "b": 3.652, "c": 7.049}, "sites": [["Hf", "4c", 0.0199, 0.25, 0.1832], ["Co", "4c", 0.1382, 0.25, 0.5619], ["P", "4c", 0.273, 0.25, 0.8855]], "relaxed_in": "r²SCAN", "starting_structure": "a calculated one from the Materials Project", "slab": {"atoms": 60, "thickness_A": 11.9, "surface_cell": {"a": 7.05, "b": 9.61, "gamma": 90.0}}}, "values": {"surface_energy_J_per_m2": 1.98, "work_function_eV": 4.02, "tensile_surface_stress_averaged_over_directions_N_per_m": 2.2, "outer_atoms_move_out_from_slab_middle_A": {"P": 0.01}}, "ground_state": {"method": "r²SCAN", "program": "dft", "energy_above_hull_meV_per_atom": 0, "magnetic_order": "none"}, "notes_on_the_results": {"notes": ["The cut breaks 17.7 Hf–Co (2.74 to 2.94 Å), 11.8 Co–P (2.28 to 2.31 Å), 11.8 Hf–P (2.63 to 2.65 Å), 8.9 Hf–Hf (3.17 to 3.26 Å) and 3.0 Co–Co (2.66 Å) bonds per nm², for the two new faces together."]}, "run_times": {"this_property": ["The learned potential PET-OMat, first guess at the structure, which DFT may not use (12 atoms): 11 s on 4 vCPUs (AMD EPYC).", "The learned potential PET-OMat, screening and relaxations of candidate slabs, 3 runs (at most 112 atoms): from 34 s (1 face) to 3.3 min (13 faces) on 16 vCPUs (AMD EPYC), summing to 4.6 min.", "r²SCAN relaxation in a fixed cell, 3 runs (cell with vacuum): from 33 s (24 atoms, 60 k-points, 6 steps) to 1.9 min (60 atoms, 24 k-points, 5 steps) on 16 vCPUs (AMD EPYC), summing to 3.2 min.", "r²SCAN single point, 6 runs: from 23 s (12 atoms, 1,350 k-points) to 2.1 min (60 atoms, 48 k-points, cell with vacuum) on 16 vCPUs (AMD EPYC), summing to 4.7 min.", "Together these used 3.3 vCPU-hours.", "These runs were for 3 cuts of its faces together."]}}